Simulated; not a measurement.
{"formula": "MgMn3Ru3As4", "space_group": "P-6m2", "property": "plasma frequency and Fermi velocity", "method": {"name": "r²SCAN", "program": "The DFT code and BoltzTraP2 26.3.1", "known_error": "In our tests on 28 metals, its plasma frequencies missed the measured ones by 13% in the median and were mostly too high, most of all in the magnets Fe and FeSn, at 1.7 and 2.6 times the measured."}, "notes": ["BoltzTraP2 interpolated the bands from 703 irreducible k-points. The sums over the Fermi surface are at 300 K, without spin–orbit coupling. The plasma frequency is Drude's, unscreened. All electrons are taken to have one mean free path λ, which isn't calculated. Correlations that make electrons heavier are left out.", "These are the figures of the magnetic order that is given, and can change much with that order.", "The remaining notes are on the crystal's structure and ground state.", "r²SCAN can give a metal moments that are too large, or that the real one lacks, and can choose the wrong order."], "values": {"plasma_frequency_eV": 2.78, "rms_fermi_velocity_1e5_m_per_s": 3.75, "resistivity_times_mean_free_path_1e-16_ohm_m2": 25.6, "lowest_plasma_frequency_eV": 1.98, "highest_plasma_frequency_eV": 3.91, "resistivity_times_mean_free_path_along_best_axis_1e-16_ohm_m2": 13.7, "resistivity_times_mean_free_path_along_worst_axis_1e-16_ohm_m2": 45.4, "spin_polarisation_of_current_percent": 1}, "structure": {"cell": {"a": 7.388, "c": 3.571}, "sites": [["Mg", "1a", 0, 0, 0], ["Mn", "3j", 0.5408, 0.4592, 0], ["Ru", "3k", 0.2012, 0.7988, 0.5], ["As", "1c", "1/3", "2/3", 0], ["As", "3k", 0.8245, 0.1755, 0.5]], "relaxed_in": "r²SCAN", "starting_structure": "a calculated one from the Open Quantum Materials Database"}, "ground_state": {"method": "r²SCAN", "program": "dft", "energy_above_hull_meV_per_atom": 59, "magnetic_order": "ferromagnetic"}, "notes_on_the_results": {"notes": ["The plasma frequency is 1.98 eV in the ab plane and 3.91 along c, with a root mean square of 2.78.", "The resistivity times λ is 45.4 × 10⁻¹⁶ Ω m² in the ab plane and 13.7 along c, with a harmonic mean of 25.6.", "The mean plasma frequency is 1.98 eV for the majority spin and 1.95 eV for the minority spin, which add in squares. In these sums the two spins have 0.22 and 0.10 states per eV and atom, with root-mean-square velocities of 3.23 and 4.66 × 10⁵ m/s. With one relaxation time, the current's spin polarisation is 1%, in favour of the majority spin."]}, "run_times": {"this_property": ["r²SCAN single point with band energies, 8 runs (11 atoms, 784 k-points, spin-polarised): from 28 s (bands at 56 k-points) to 74 s (bands at 320 k-points) on 16 vCPUs (AMD EPYC), summing to 6.7 min.", "BoltzTraP2, band interpolation and Boltzmann transport, 4 runs (11 atoms, 11 bands): from 4 s (56 irreducible k-points) to 8 s (703 irreducible k-points) on 4 vCPUs (Intel Xeon), summing to 22 s.", "Together these used 1.8 vCPU-hours."]}}